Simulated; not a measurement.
{"formula": "TiNb2Zn", "space_group": "P4mm", "property": "Bader charges", "method": {"name": "r²SCAN, with Bader's analysis of the density", "program": "our DFT code", "known_error": "In our tests on over 100 crystals, our DFT code's and VASP's mean charges of an element differed by 0.01 e in the median, and by about 0.3 e at most, in perchlorates, where our DFT code's match a calculation with all the electrons."}, "notes": ["Sites are numbered by element in the order of the structure's list, and are given only where an element's atoms differ by 0.05 e or more.", "A Bader charge is not an oxidation state: in a salt it's usually smaller, and in an alloy it also counts how the atoms share the space.", "Our own script averages the atoms' charges, and gives any maximum of the density on a bond between two like atoms of a non-metal or metalloid to those atoms.", "Electrons between the atoms, as in an electride, count as an atom's unless the density has a maximum there."], "caution": "The crystal's structure or ground state is in some doubt; see the notes after the results.", "values": {"mean_charges_e": {"Ti": 0.96, "Nb": -0.05, "Zn": -0.86}, "charges_of_unlike_sites_e": {"Nb1": 0.19, "Nb2": -0.28}, "mean_basin_volumes_Å3": {"Ti": 12.2, "Nb": 18.4, "Zn": 17.9}}, "structure": {"cell": {"a": 3.339, "c": 6.011}, "sites": [["Ti", "1a", 0, 0, 0], ["Nb", "1a", 0, 0, 0.4987], ["Nb", "1b", 0.5, 0.5, 0.2547], ["Zn", "1b", 0.5, 0.5, 0.7565]], "relaxed_in": "r²SCAN", "starting_structure": "a calculated one from the Alexandria database"}, "ground_state": {"method": "r²SCAN", "program": "our DFT code", "energy_above_hull_meV_per_atom": 59, "magnetic_order": "antiferromagnetic", "kind_of_order_is_decided_in_this_method": false}, "notes_on_the_results": {"notes": ["The remaining notes are on the crystal's structure and ground state.", "The magnetic order is undecided, since the lowest states are too close to rank with confidence. Only some starts reach its moments, and DFT often gives such a metal moments that the real one lacks, so this one's may not be real."]}, "run_times": {"this_property": ["Our DFT code, r²SCAN single point with Bader charges (8 atoms, 1,568 k-points, spin-polarised): 54 s on 16 vCPUs (AMD EPYC)."]}}